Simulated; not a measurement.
{"formula": "BaTaS3", "space_group": "P6_3/mmc", "property": "Seebeck coefficient against doping and temperature", "of": {"carriers": "holes"}, "method": {"name": "Boltzmann equation at a constant relaxation time, on r²SCAN's bands with spin–orbit coupling", "program": "The DFT code and BoltzTraP2 26.3.1", "known_error": "In our tests on six undoped semimetals at 300 K, it had the wrong sign in four, and missed the measured coefficients by 9 to 177 μV/K. In later tests with the DFT code on ScAs and WSi₂, whose bands overlap by over 1 eV, it had the right signs, and missed their small coefficients by up to 7 μV/K. Our only test on a doped crystal whose bands overlap by over 0.1 eV in r²SCAN was Cu₃SbSe₄, which is really a semiconductor, and there it missed measured coefficients by up to 340 μV/K."}, "notes": ["BoltzTraP2 interpolated the bands from 630 k-points that symmetry leaves distinct, and misses further points near the edges by about 3 meV.", "Each mass is that of one parabolic band with as many holes and the same conductivity or Seebeck coefficient. Those are of the holes alone, and count the undoped crystal's own among them. The Seebeck mass is null where no such band was found.", "The values without an axis are for grains of all orientations side by side.", "While one sign of carrier conducts, the coefficient depends on how the relaxation time changes with energy, and not on its length. The second set of values has scattering in proportion to the density of states, which in doped crystals missed measurements by more, nearly always falling short, and sometimes had the wrong sign. Among undoped semimetals it had the measured sign in CoSi, NbP, NbAs, TaAs and ScAs, but on r²SCAN's bands not in Fe₂VAl.", "Doping only moves the Fermi level in the static crystal's bands, which is crude at 10²¹ per cm³. Phonon drag and polarons are left out, and whether the crystal can be so doped or so heated isn't calculated."], "caution": "Some of these results are doubtful; see the notes after them.", "structure": {"cell": {"a": 6.924, "c": 5.701}, "sites": [["Ba", "2c", "1/3", "2/3", 0.25], ["Ta", "2a", 0, 0, 0], ["S", "6h", 0.8305, 0.661, 0.25]], "relaxed_in": "r²SCAN", "starting_structure": "a measured one from the Crystallography Open Database"}, "values": {"net_doping_per_cm3": [1e+18, 1e+19, 1e+20, 1e+21], "seebeck_coefficient_microvolt_per_K": {"300 K": [0, 0, -1, -3], "600 K": [3, 3, 2, -5], "900 K": [4, 4, 3, -3]}, "seebeck_coefficient_with_scattering_by_density_of_states_microvolt_per_K": {"300 K": [27, 27, 27, 27], "600 K": [57, 57, 57, 45], "900 K": [75, 75, 73, 52]}, "seebeck_coefficient_by_axis_microvolt_per_K": {"a": {"300 K": [-36, -36, -37, -29], "600 K": [-65, -65, -66, -56], "900 K": [-85, -85, -85, -74]}, "c": {"300 K": [8, 8, 7, 0], "600 K": [20, 20, 18, 2], "900 K": [26, 26, 24, 7]}}, "conductivity_over_relaxation_time_1e18_per_ohm_m_s": {"300 K": [110, 110, 110, 110], "600 K": [110, 110, 110, 110], "900 K": [110, 110, 110, 110]}, "conductivity_over_relaxation_time_by_axis_1e18_per_ohm_m_s": {"a": {"300 K": [33, 33, 32, 17], "600 K": [33, 33, 31, 18], "900 K": [32, 32, 31, 20]}, "c": {"300 K": [270, 270, 280, 290], "600 K": [270, 270, 270, 290], "900 K": [260, 260, 260, 280]}}, "undoped_seebeck_coefficient_microvolt_per_K": {"300 K": 0, "600 K": 3, "900 K": 4}, "undoped_seebeck_coefficient_with_scattering_by_density_of_states_microvolt_per_K": {"300 K": 27, "600 K": 57, "900 K": 75}, "undoped_seebeck_coefficient_by_axis_microvolt_per_K": {"a": {"300 K": -36, "600 K": -65, "900 K": -85}, "c": {"300 K": 8, "600 K": 20, "900 K": 26}}, "undoped_conductivity_over_relaxation_time_1e18_per_ohm_m_s": {"300 K": 110, "600 K": 110, "900 K": 110}, "undoped_conductivity_over_relaxation_time_by_axis_1e18_per_ohm_m_s": {"a": {"300 K": 33, "600 K": 33, "900 K": 32}, "c": {"300 K": 270, "600 K": 270, "900 K": 260}}, "undoped_carriers_of_each_sign_per_cm3": {"300 K": 7.5e+20, "600 K": 7.9e+20, "900 K": 8.6e+20}, "fermi_level_below_the_valence_band_top_eV": {"300 K": [0.25, 0.25, 0.26, 0.38], "600 K": [0.27, 0.27, 0.28, 0.4], "900 K": [0.29, 0.29, 0.3, 0.42]}, "conductivity_mass_in_electron_masses": {"300 K": [0.25, 0.25, 0.25, 0.32], "600 K": [0.27, 0.27, 0.27, 0.34], "900 K": [0.3, 0.3, 0.3, 0.37]}, "seebeck_mass_in_electron_masses": {"300 K": [0.65, 0.65, 0.59, null], "600 K": [0.59, 0.59, 0.55, 0.16], "900 K": [0.5, 0.5, 0.48, 0.22]}, "highest_power_factor_over_relaxation_time_1e10_W_per_m_K2_s": {"600 K": 0.11, "900 K": 0.15}, "doping_at_that_power_factor_per_cm3": {"600 K": 1e+17, "900 K": 1e+17}, "seebeck_coefficient_at_that_power_factor_microvolt_per_K": {"600 K": 3, "900 K": 4}, "overlap_of_these_bands_eV": 0.5}, "ground_state": {"method": "r²SCAN", "program": "dft", "energy_above_hull_meV_per_atom": 14, "magnetic_order": "none"}, "notes_on_the_results": {"notes": ["The undoped crystal's own electrons and holes change the coefficient by 10 μV/K or more up to 10²¹ per cm³ at 300 K, up to 10²¹ at 600 K and up to 10²¹ at 900 K, and the second set's often at heavier doping and lower temperature too. Those values, of which some even have their sign reversed, hang on the overlap, and on giving electrons and holes the same relaxation time. r²SCAN can close a real gap.", "The bands have an overlap of 0.50 eV, against an overlap of 0.59 eV without spin–orbit coupling. A narrow gap or an overlap can change much with the method, and these results with it.", "Within 0.3 eV of their top, the valence bands have maxima at a point near k = (0.33, 0.33, 0.44) (4 valleys). Here k is in the reciprocal axes of the conventional cell. Valleys with a barrier of under 15 meV between them count as one.", "If the real crystal has a gap, even HSE06 may leave it too narrow or closed, since the structure was relaxed without one, which can move the bonds that set it.", "The undoped values hang on the overlap, and the coefficient above all on the assumption that electrons and holes have the same relaxation time.", "The highest power factor is sought among the dopings of 10¹⁷ to 10²¹ per cm³ that give the coefficient the carriers' own sign, and leave the Fermi level within 0.5 eV of the overlap. At 600 and 900 K it is still rising at one of those limits. At 300 K there is no such doping. At 600 and 900 K its coefficient is under 100 μV/K in size, so the carriers' own conduction of heat would leave a poor thermoelectric."]}, "run_times": {"this_property": ["r²SCAN+SOC single point with band energies, 4 runs (10 atoms, 288 k-points): from 17 s (bands at 28 k-points) to 38 s (bands at 156 k-points) on 16 vCPUs (AMD EPYC), summing to 2.1 min.", "BoltzTraP2, band interpolation and Boltzmann transport (10 atoms, 6 bands, 630 irreducible k-points): 17 s on 4 vCPUs (Intel Xeon).", "BoltzTraP2, band interpolation and search for valleys (10 atoms, 6 bands, 630 irreducible k-points): 15 s on 4 vCPUs (Intel Xeon).", "Together these used 35 vCPU-minutes."]}}